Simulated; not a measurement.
{"formula": "Cr4GaAlC2", "space_group": "P-6m2", "property": "magnetocrystalline anisotropy and orbital moments", "method": {"name": "r²SCAN with spin–orbit coupling, in the projected form, by second variation, summed by tetrahedra, without the spins' canting", "program": "dft", "known_error": "On 20 ferromagnetic metals in our tests, given their measured structures and orders, it had the measured easy direction for 16 and the anisotropy constant within a factor of two for 10, but another order can reverse its sign. r²SCAN has no unique form for spins that can tilt. On 60 random magnets with small cells, in the DFT code but with smearing, older PAW data and coarser k-meshes, the spin–orbit part in its multicollinear form, which we trust less, differed from the projected form's by a median of 21%, and had the other sign for 6."}, "notes": ["The anisotropy is for 0 K, and includes the dipolar energy. We haven't tested the orbital moments against measurements.", "The remaining notes are on the crystal's structure and ground state.", "r²SCAN puts the magnetic metals Cr, Fe and Co too low in energy beside many of their compounds, so one that has been made can seem unstable, most of all where that element is among its competing phases.", "r²SCAN can give a metal moments that are too large, or that the real one lacks, and can choose the wrong order."], "caution": "The crystal's structure or ground state is in some doubt; see the notes after the results.", "structure": {"cell": {"a": 2.867, "c": 12.709}, "sites": [["Cr", "2g", 0, 0, 0.3348], ["Cr", "2h", "1/3", "2/3", 0.1628], ["Ga", "1a", 0, 0, 0], ["Al", "1d", "1/3", "2/3", 0.5], ["C", "2i", "2/3", "1/3", 0.2488]], "relaxed_in": "r²SCAN", "starting_structure": "a calculated one from the Materials Project"}, "values": {"anisotropy_constant_MJ_per_m3": 0.077, "anisotropy_energy_meV_per_magnetic_atom": 0.011, "easy_axis": "c", "hard_axis": "a", "direction_is_clear_of_the_k_point_error": true, "orbital_moments_μB": {"spins along c": {"Cr1": -0.003, "Cr2": -0.005}, "spins along [120]": {"Cr1": 0.003, "Cr2": 0.0}}}, "ground_state": {"method": "r²SCAN", "program": "dft", "energy_above_hull_meV_per_atom": 1, "magnetic_order": "antiferromagnetic"}, "notes_on_the_results": {"notes": ["In the calculated order, spins are opposed in 2/3 of the Cr1–Cr2 pairs at 2.74 Å and in 2/3 of the Cr1–Cr1 pairs at 2.87 Å. An element's sites are numbered as they come in the structure. The real crystal's pattern can be another.", "Spin–orbit coupling is added to the collinear state by second variation. In r²SCAN the spin moments within atomic spheres are Cr1 ±1.34, Cr2 ±1.42, Ga ±0.03, Al ±0.03, C ±0.10 μB.", "The easiest direction is c. Spins along [120] cost 0.0108 meV per magnetic atom more, and along a, the hardest, 0.0510. The barrier between the first two is K = 0.077 MJ/m³, to within about 0.009 from the k-points and how they are summed. The order has less symmetry than the crystal, and this is for the domain whose spins are reversed by the shortest step along [110] and kept by that along a.", "In meV per magnetic atom, the energy along [120] less that along c is made of −0.0041 from spin–orbit coupling in second variation with smearing, −0.0024 from removing the smearing and +0.0174 from the dipolar fields between the atoms (without a sample's shape). Half the change in each element's spin–orbit energy is Cr −0.0109, Ga +0.0058, Al +0.0004, C +0.0000. That splits what two elements cause together equally between them, and would add up to the first part if second order were exact. The shares leave out what removing the smearing adds, so they are at best a rough guide to which element causes the anisotropy.", "Orbital moments are means over a site's atoms, projected on orthogonalised (Löwdin) atomic orbitals, in second variation, and positive where parallel to the atom's spin.", "The dipolar part is summed over the spin density of the run without spin–orbit coupling. It leaves out each atom's field on itself, taking an atom to be all the points that lie nearest to it. With touching spheres as the atoms, it would be +0.0191 meV per magnetic atom, in place of +0.0174.", "In its projected form, r²SCAN sees the spin density only along the direction that is being tested, so a tilt of the spins away from that direction has no exchange field. Symmetry lets the spins cant when they lie along some of these directions. The projected form leaves out the energy of that canting, which can exceed the whole anisotropy, and reverse its sign.", "The finest k-mesh has 2,352 points. The directions' energies are summed on it by tetrahedra, which have no smearing but converge more slowly with the k-mesh. The density, the spin and orbital moments and the elements' shares have a Gaussian smearing of 0.1 eV. The PAW data and the cutoff, of 528 eV, are the defaults of the DFT code.", "The remaining notes are on the crystal's structure and ground state.", "In its magnetic order, a distortion strains the crystal by up to 0.4% and shifts atoms by up to 0.04 Å, which is averaged out in the structure that is given."]}, "run_times": {"this_property": ["r²SCAN single point (16 atoms, 294 k-points, spin-polarised): 22 s on 8 vCPUs (Intel Xeon).", "NumPy and SciPy, dipolar sum over the spin density: 4 s on 8 vCPUs (Intel Xeon).", "r²SCAN single point with force-theorem magnetic anisotropy, continued from the converged state (16 atoms, 294 k-points, 2,352-point k-mesh for the non-self-consistent bands, spin-polarised): 5.3 min on 8 vCPUs (Intel Xeon).", "Together these used 46 vCPU-minutes."]}}